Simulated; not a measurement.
{"formula": "Cs2RuCl6", "space_group": "Fm-3m", "property": "phonon spectrum", "method": {"name": "harmonic phonons by finite displacements in r²SCAN+rVV10", "program": "The DFT code for the forces and phonopy 4.13 for the interpolation, with our own scripts for the force constants and sums"}, "notes": ["The force constants are from frozen waves at 6 distinct wavevectors, on a superlattice that is at least 14 Å across.", "Its magnetic state has less symmetry than its space group, as has any distortion that comes with it, which can split modes, and where it makes two kinds of one named point, the softer is listed.", "The LO–TO splitting is from Born charges and ε∞ found by perturbation theory with PBEsol+U, on the crystal as relaxed in PBEsol+U, with a U of 3.5 eV on Ru, so the longitudinal modes and the highest frequency are less sure than the rest.", "The optical frequencies at Γ are without the shift of the longitudinal modes.", "The zone's boundary is listed only where a wave doubles the cell.", "The dispersion's lines are in the reciprocal axes of the conventional cell, and run from Γ up to the wave that doubles the primitive cell. A point with * is interpolated, which is least sure for the lowest branches, and can make a real mode imaginary. At ζ = 0 the longitudinal modes have their shift for that direction. The moments make some equivalent directions unlike. Each line is only one of those, and its indices don't say which.", "A negative frequency is an imaginary one.", "The remaining notes are on the crystal's structure and ground state.", "Without a U, the gap in r²SCAN+rVV10 of a compound with moments on an open d shell can be several times too narrow.", "r²SCAN+rVV10 can choose the wrong magnetic order, or give one to a crystal that really has none."], "caution": "Some of these results are doubtful; see the notes after them.", "values": {"has_imaginary_modes": null, "most_imaginary_frequency_cm-1": null, "most_imaginary_at": null, "highest_frequency_cm-1": null, "optical_frequencies_at_gamma_cm-1": null, "highest_longitudinal_frequency_at_gamma_cm-1": null, "frequencies_at_zone_boundary_cm-1": null, "dispersion_cm-1": null, "density_of_states": null, "mean_frequency_cm-1": null, "zero_point_energy_meV_per_atom": null, "vibrational_entropy_J_per_K_mol_atoms": null, "isochoric_heat_capacity_J_per_K_mol_atoms": null}, "structure": {"cell": {"a": 10.119}, "sites": [["Cs", "8c", 0.25, 0.25, 0.25], ["Ru", "4a", 0, 0, 0], ["Cl", "24e", 0.2316, 0, 0]], "relaxed_in": "r²SCAN+rVV10", "starting_structure": "a calculated one from the Materials Cloud three-dimensional crystals database, as copied in the data set Massive Atomic Diversity"}, "ground_state": {"method": "r²SCAN+rVV10", "program": "dft", "energy_above_hull_meV_per_atom": 0, "magnetic_order": "antiferromagnetic"}, "notes_on_the_results": {"notes": ["Harmonic force constants are symmetric, but those from this crystal's frozen waves depart from that by up to 2.4 eV/Å², where under 0.01 is usual. So the waves' forces are unsound, perhaps because the electrons didn't keep one state as the atoms moved, and they don't show whether the crystal would distort. None of the spectrum's numbers counts as a value.", "There are imaginary modes at 2 of the 6 wavevectors that were calculated. The lowest calculated mode is 356i cm⁻¹ at X. It has 100% of its kinetic energy on Cl, and moves the atoms mostly across the wavevector. Cl moves furthest.", "The sums over the modes don't count as values, since they need every mode to be real. With every imaginary mode, which is 7.0% of all, taken as a real one of the same size, the sums over the zone give a mean frequency of 154 cm⁻¹, a zero-point energy of 28.7 meV per atom, and at 298 K an entropy of 38.7 and a heat capacity of 23.5 J/(K·mol of atoms).", "In a magnet with a gap, an imaginary mode of over half the spectrum's highest frequency may mean that the electrons' calculated state is itself unstable, or nearly so, to another order of charges or orbitals. Its size may then be far off, and it needn't show that the real crystal distorts.", "The forces are those of its calculated antiferromagnetic order at 0 K.", "The remaining notes are on the crystal's structure and ground state.", "A distortion to a lower symmetry strains the crystal by up to 1.3% and shifts atoms by up to 0.02 Å, which is averaged out in the structure that is given.", "The ground state leaves out spin–orbit coupling, which is strong on Ru, and can change or remove the moments, and with them the order and any gap."], "on_the_method": {"known_error": "This calculation's forces are unsound, so the errors that the method had in our tests don't apply to it."}}, "run_times": {"this_property": ["r²SCAN+rVV10 single point, 76 runs (spin-polarised): from 19 s (18 atoms, 108 k-points) to 3.6 min (36 atoms, 54 k-points) on 16 vCPUs (AMD EPYC), summing to 2.6 h.", "PBEsol+U single point, 4 runs (18 atoms, spin-polarised): from 8 s (15 k-points, light settings) to 28 s (24 k-points) on 4 vCPUs (AMD EPYC), summing to 62 s.", "PBEsol+U single point (18 atoms, 81 k-points, spin-polarised): 13 s on 16 vCPUs (AMD EPYC).", "PBEsol+U search for the lowest filling of the orbitals, 2 runs (18 atoms, 4 k-points, spin-polarised, light settings): 13 to 87 s each on 4 vCPUs (AMD EPYC).", "PBEsol+U relaxation (18 atoms, 24 k-points, spin-polarised, 5 steps): 13 s on 16 vCPUs (AMD EPYC).", "PBEsol+U single point with band energies, 2 runs (18 atoms, 81 k-points, spin-polarised): 12 s (bands at 5 k-points) and 27 s (bands at 56 k-points) on 16 vCPUs (AMD EPYC).", "PBEsol+U DFPT permittivity and Born charges with their ground state (18 atoms, 64 k-points, further k-points of its own for the field's response, spin-polarised): 2.8 min on 16 vCPUs (AMD EPYC).", "phonopy, phonon spectrum and thermal properties from given force constants (9 atoms): 3 s on 4 vCPUs (AMD EPYC).", "phonopy, phonon density of states from given force constants (9 atoms): 2 s on 4 vCPUs (AMD EPYC).", "phonopy, phonon dispersion from given force constants (9 atoms): 2 s on 4 vCPUs (AMD EPYC).", "Together these used 42 vCPU-hours."]}}